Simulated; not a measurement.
{"formula": "Hf3MnPt12", "space_group": "P4/mmm", "property": "magnetic ground state among collinear orders", "method": {"name": "r²SCAN", "program": "dft", "known_error": "On metals of V to Ni other than oxides and halides in our tests, it told rightly whether a magnet has a net moment or is an antiferromagnet in 82 of 96, made strong magnets' net moments 14% too large on average, and gave moments to 13 of 22 that have no magnetic order. Its competing phases and elements may have used any of our builds. Put on one zero, their energies agreed within 0.13 meV per atom in nine of ten, but about one magnetic run in fifty ended in another state."}, "notes": ["The moments are spins alone, and a site's is that within a sphere whose radius is about 0.4 of its atom's shortest bond.", "A label such as Pt2 counts that element's sites, in the structure's order.", "The values with spin–orbit coupling rest on a further run, with no atom moved and the spins started along c. All the others leave it out.", "The polarisation is averaged over about 0.1 eV.", "Moments that are too large can reverse the polarisation's sign, as they do in iron.", "In our tests r²SCAN made most magnetic metals' net moments too large, a few by over half. A weak moment can be several times too large, and even a large one may not be real."], "caution": "Some of these results are doubtful; see the notes after them.", "structure": {"cell": {"a": 3.99, "c": 15.904}, "sites": [["Hf", "1a", 0, 0, 0], ["Hf", "2g", 0, 0, 0.2558], ["Mn", "1b", 0, 0, 0.5], ["Pt", "1c", 0.5, 0.5, 0], ["Pt", "1d", 0.5, 0.5, 0.5], ["Pt", "2h", 0.5, 0.5, 0.2511], ["Pt", "4i", 0, 0.5, 0.1259], ["Pt", "4i", 0, 0.5, 0.3772]], "relaxed_in": "r²SCAN", "starting_structure": "a calculated one from the Alexandria database"}, "values": {"magnetic_order": "ferromagnetic", "kind_of_order_is_decided_in_this_method": false, "net_moment_μB_per_formula_unit": 4.86, "magnetisation_T": 0.22, "site_moments_μB": {"Mn": 4.23, "Pt2": 0.16, "Pt5": 0.11}, "spin_polarisation_at_fermi_level_percent": 11, "with_spin_orbit": {"sizes_of_spin_moments_μB": {"Mn": 4.22, "Pt": {"from": 0.0, "to": 0.18}}, "net_spin_moment_μB_per_formula_unit": 4.95}, "without_it_on_the_same_k_points": {"sizes_of_spin_moments_μB": {"Mn": 4.23, "Pt": {"from": 0.0, "to": 0.19}}, "net_spin_moment_μB_per_formula_unit": 4.96}, "list_of_orders": [{"order": "parallel spins", "energy_meV_per_magnetic_atom": 0}, {"order": "spins opposed in none of the Mn–Mn pairs at 3.99 Å and all at 15.88 Å", "energy_meV_per_magnetic_atom": 1.1}, {"order": "spins opposed in half of the Mn–Mn pairs at 3.99 Å and none at 15.88 Å", "energy_meV_per_magnetic_atom": 18.9}, {"order": "spins opposed in half of the Mn–Mn pairs at 3.99 Å and all at 15.88 Å", "energy_meV_per_magnetic_atom": 19.2}, {"order": "spins opposed in all of the Mn–Mn pairs at 3.99 Å and none at 15.88 Å", "energy_meV_per_magnetic_atom": 37}]}, "ground_state": {"method": "r²SCAN", "program": "dft", "energy_above_hull_meV_per_atom": 0}, "notes_on_the_results": {"notes": ["By their coarse meshes of k-points, the list's energies can be several meV off.", "The magnetic order is undecided, since the lowest states are too close to rank with confidence. One of them has opposed spins and no net moment, and the values are for another.", "This is the lowest state found from seven collinear starts. The list's distances and energies, per Mn, are from rougher runs with fewer k-points, on the structure relaxed from parallel spins. With the two compared states relaxed and with the full k-points, the best other state lies 0.2 meV per Mn higher. The list leaves out further states, from +32 up."]}}